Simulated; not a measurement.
{"formula": "Sc6InSn", "space_group": "P4/mmm", "property": "relaxed structure and formation energy", "method": {"name": "r²SCAN", "program": "dft", "known_error": "On alloys and other crystals with few anions or none in our tests, it missed measured formation enthalpies by 0.05 eV per atom and volumes by 1.5% on average. Its competing phases and elements may have used any of our builds. Put on one zero, their energies agreed within 0.13 meV per atom in nine of ten, but about one magnetic run in fifty ended in another state."}, "notes": ["A learned potential took the relaxation's first steps, and DFT finished it. No distortion of lower symmetry was looked for, except any that an order of spins or orbitals brings, so the crystal may be unstable against one.", "The values with spin–orbit coupling rest on a further run, with no atom moved and the spins started along c. All the others leave it out.", "The hull is built from a list of measured and predicted phases of these elements, in the same method. Most of those were relaxed by a learned potential and then loosely by DFT, which in a few left the potential's cell as it was.", "In our tests the cohesive energies of 22 transition metals missed by 0.4 eV per atom on average, and a compound carries its elements' errors in proportion.", "The states at the Fermi level are averaged over about 0.1 eV.", "A label such as Sc1 counts that element's sites, in the structure's order.", "The formation energy is relative to hcp Sc (ferromagnetic in r²SCAN, unlike the real metal; the moments lower that metal by about 40 meV per Sc atom), tetragonal In and grey Sn.", "Our list of phases has no other structure of this formula, so none was compared.", "r²SCAN puts grey tin, the reference for Sn, about 0.1 eV per atom too far below white tin, the metal (against the real difference in Mehl et al., arXiv:2010.07168). So a metal's formation energy can be about 0.1 eV too high for each Sn atom, as our fit to measured intermetallics also finds, with a wide scatter. That changes its energy above the hull only where elemental Sn is a competing phase.", "r²SCAN can give a metal moments that are too large, or that the real one lacks, and can choose the wrong order."], "structure": {"cell": {"a": 4.521, "c": 9.035}, "sites": [["Sc", "1a", 0, 0, 0], ["Sc", "1b", 0, 0, 0.5], ["Sc", "4i", 0, 0.5, 0.2496], ["In", "1c", 0.5, 0.5, 0], ["Sn", "1d", 0.5, 0.5, 0.5]], "relaxed_in": "r²SCAN", "before_relaxation": {"source": "a calculated one from the Alexandria database", "space_group": "P4/mmm", "cell": {"a": 4.512, "c": 9.038}, "sites": [["Sc", "1a", 0, 0, 0], ["Sc", "1b", 0, 0, 0.5], ["Sc", "4i", 0, 0.5, 0.2504], ["In", "1c", 0.5, 0.5, 0], ["Sn", "1d", 0.5, 0.5, 0.5]]}}, "values": {"formation_energy_eV_per_atom": -0.431, "energy_above_hull_meV_per_atom": 14, "cohesive_energy_eV_per_atom": 4.16, "band_gap_eV": 0.0, "states_at_fermi_level_per_eV_per_atom": 0.7, "unenhanced_sommerfeld_coefficient_mJ_per_K2_per_mol_of_atoms": 1.64, "density_g_per_cm3": 4.53, "volume_Å3_per_atom": 23.08, "magnetic_order": "ferromagnetic", "kind_of_order_is_decided_in_this_method": true, "net_moment_μB_per_formula_unit": 4.58, "formation_energy_with_spin_orbit_eV_per_atom": -0.433, "band_gap_with_spin_orbit_eV": 0.0, "states_at_fermi_level_with_spin_orbit_per_eV_per_atom": 0.68, "dimensions_of_bonding": 3, "is_polar": false, "nearest_neighbours_Å": {"Sc–In": 3.19, "Sc–Sc": 3.19, "Sc–Sn": 3.2}, "neighbours": {"Sc1": "8 Sc at 3.19 Å and 4 In at 3.20 Å [cuboctahedron]", "Sc2": "4 Sn at 3.20 Å and 8 Sc at 3.20 Å [cuboctahedron]", "Sc3": "8 Sc (2 at 3.19 and 6 at 3.20 Å), 2 In at 3.19 Å and 2 Sn at 3.20 Å [cuboctahedron]", "In": "12 Sc (8 at 3.19 and 4 at 3.20 Å) [cuboctahedron]", "Sn": "12 Sc at 3.20 Å [cuboctahedron]"}, "lowest_mixture_of_other_formulas": [{"formula": "Sc3In", "space_group": "P6_3/mmc", "share_of_atoms": 0.5, "formation_energy_eV_per_atom": -0.382, "structure_is_from": "the Materials Project"}, {"formula": "Sc3Sn", "space_group": "P6_3/mmc", "share_of_atoms": 0.5, "formation_energy_eV_per_atom": -0.509, "structure_is_from": "the Materials Project"}], "energy_above_that_mixture_meV_per_atom": 14}, "notes_on_the_results": {"notes": ["The relaxed crystal is itself among the listed phases, one from Alexandria."]}, "run_times": {"relaxation_and_ground_state": ["The learned potential PET-MAD, first guess at the structure, which DFT may not use (8 atoms): 10 s on 4 vCPUs (AMD EPYC).", "r²SCAN single point, 15 runs (8 atoms): from 8 s (216 k-points, light settings) to 73 s (486 k-points, spin-polarised) on 4 vCPUs (AMD EPYC), summing to 5.9 min.", "r²SCAN single point, 6 runs (16 atoms, spin-polarised, light settings): from 17 s (108 k-points) to 44 s (147 k-points) on 16 vCPUs (AMD EPYC), summing to 2.9 min.", "r²SCAN relaxation, 3 runs (8 atoms, 192 k-points, spin-polarised): from 11 s (4 steps) to 17 s (5 steps) on 16 vCPUs (AMD EPYC), summing to 40 s.", "r²SCAN single point with band energies (8 atoms, 486 k-points, bands at 126 k-points, spin-polarised): 17 s on 16 vCPUs (AMD EPYC).", "r²SCAN single point with density of states (8 atoms, 128 k-points, 1,024-point k-mesh for the density of states, spin-polarised): 13 s on 16 vCPUs (AMD EPYC).", "r²SCAN+SOC single point with density of states (8 atoms, 128 k-points, 1,024-point k-mesh for the density of states): 36 s on 16 vCPUs (AMD EPYC).", "Together these used 98 vCPU-minutes."]}}